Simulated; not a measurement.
{"formula": "In2O3", "space_group": "Ia-3", "property": "the elastic constants, and the bulk, shear and Young's moduli", "method": {"name": "small strains, starting from the crystal as relaxed in r²SCAN", "program": "our DFT code", "run_in": "r²SCAN", "as_run": ["Our DFT code strained the relaxed crystal, in r²SCAN."], "in_general": "The cell is strained slightly along each independent direction, its atoms are relaxed, and the elastic constants are read from the stresses, in the ground state's own method and magnetic order. The moduli are Hill's means for a dense polycrystal at 0 K. They say how a perfect crystal gives at first, and nothing of when it yields or breaks. Our DFT code, VASP or ABINIT gives the forces and stresses, and our own scripts fit the constants to them. Outside our DFT code they also relax the atoms, and they correct VASP's stress for its cutoff."}, "notes": ["Our DFT code strained the relaxed crystal, in r²SCAN."], "values": {"bulk_modulus_in_GPa": 169, "shear_modulus_in_GPa": 64, "Young's_modulus_in_GPa": 172}, "structure": {"cell": {"a": 10.158}, "sites": [["In", "8a", 0, 0, 0], ["In", "24d", 0.2839, 0, 0.25], ["O", "48e", 0.0954, 0.1401, 0.6321]], "relaxed_in": "r²SCAN", "starting_structure": "a measured one from the Crystallography Open Database"}, "notes_on_the_results": {"notes": ["Elastic constants in GPa (atoms relaxed under strains of about 1%): C₁₁ = 253, C₁₂ = 127, C₄₄ = 65.2.", "A polycrystal, by Hill's mean: bulk modulus 169 GPa, shear modulus 64.4 GPa, Young's modulus 172 GPa, Poisson's ratio 0.33."]}, "run_times": {"this_calculation": ["Our DFT code, r²SCAN relaxation in a fixed cell for the elastic constants, 3 runs (40 atoms, 32 k-points): from 34 s (1 step) to 70 s (4 steps) on 16 vCPUs, summing to 2.6 min."]}}